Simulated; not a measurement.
{"material": "Pt(111) on MoSi₂(001) (molybdenum disilicide structure)", "family": "metal films on ceramics with which they would react", "design": {"metal": "Pt(111)", "substrate": "MoSi2(001)"}, "interface": "Pt(111) on MoSi₂(001) (molybdenum disilicide structure)", "metal_structure": "fcc", "model": "A clean film on a clean face, at 0 K. It is strained to a common cell with at least six of its atoms to a layer, and never to a smaller one or a multiple of that, even where the two lattices match, so it usually meets the face at many different sites. The work of adhesion is the work to part them, or twice the metal's surface energy if that is less. The contact angle follows from it by the Young–Dupré equation.", "method": "r²SCAN+rVV10 with PAW at 450 eV, in the DFT code. The learned potential PET-MAD searched for the face's reconstruction and the film's placing, and DFT relaxed the lowest that it found, with the ceramic's lower half held and the film's outer layers rigid. There is no dipole correction. Each material's crystal and surface energy, and an insulator's band edges, were calculated once beforehand, and aren't among this design's timed runs.", "check_against_measurements": {"summary": "This method failed its check. On 45 pairs that would react, changes in the work of adhesion were 1.3 J/m² from those of liquid drops, mostly read at second hand, where 0.45 was allowed and predicting none gives 0.94. Under half of the large changes had the right sign. The drops' works were divided by 0.78, for temperature. A real drop lies on the products of its reaction, while this film lies on the unreacted crystal. The angle was not scored, and the height and any barrier are unchecked.", "properties": {}}, "work_of_adhesion_J_per_m2": 4.2, "work_to_part_J_per_m2": 4.79, "work_to_part_before_sides_relax_J_per_m2": 5.14, "work_to_part_by_PET_MAD_J_per_m2": 3.98, "given_back_as_sides_relax_J_per_m2": {"film": 0.31, "ceramic": 0.05}, "contact_angle_degrees": 0, "metal_surface_energy_J_per_m2": 2.1, "ceramic_surface_energy_mean_of_both_faces_J_per_m2": 2.74, "first_layer_above_highest_ceramic_atom_angstrom": 1.87, "first_layer_to_nearest_ceramic_atom": {"Pt–Si": {"least_angstrom": 2.29, "mean_angstrom": 2.33, "film_atoms": 11, "film_atoms_near_the_least": 11, "near_means_within_angstrom": 0.35}, "Pt–Mo": {"least_angstrom": 3.08, "mean_angstrom": 3.36, "film_atoms": 11, "film_atoms_near_the_least": 7, "near_means_within_angstrom": 0.35}}, "in_the_top_angstrom_of_a_cell_of_the_bare_face": "1 Si", "area_angstrom2": 71.5, "film_principal_strains": [0.0364, -0.0597], "angle_as_laid_between_film_shortest_in_plane_bond_and_face_shortest_repeat_degrees": 12.5, "k_mesh": [6, 2, 1], "crystals": ["MoSi₂ is indexed in I4/mmm, with a = 3.197 Å, c = 7.811 Å, as DFT relaxed it. It started from the Crystallography Open Database's entry 1010282, which PET-MAD relaxed first."], "structure_relaxed_by_PET_MAD": {"cell_angstrom": [[3.197, 3.197, 0.0], [-12.787, 9.59, 0.0], [0.0, 0.0, 30.142]], "elements": ["Si", "Si", "Si", "Si", "Si", "Si", "Si", "Mo", "Mo", "Mo", "Mo", "Mo", "Mo", "Mo", "Si", "Si", "Si", "Si", "Si", "Si", "Si", "Si", "Si", "Si", "Si", "Si", "Si", "Si", "Mo", "Mo", "Mo", "Mo", "Mo", "Mo", "Mo", "Si", "Si", "Si", "Si", "Si", "Si", "Si", "Si", "Si", "Si", "Si", "Si", "Si", "Si", "Mo", "Mo", "Mo", "Mo", "Mo", "Mo", "Mo", "Si", "Si", "Si", "Si", "Si", "Si", "Si", "Pt", "Pt", "Pt", "Pt", "Pt", "Pt", "Pt", "Pt", "Pt", "Pt", "Pt", "Pt", "Pt", "Pt", "Pt", "Pt", "Pt", "Pt", "Pt", "Pt", "Pt", "Pt", "Pt", "Pt", "Pt", "Pt", "Pt", "Pt", "Pt", "Pt", "Pt", "Pt", "Pt", "Pt", "Pt", "Pt", "Pt", "Pt", "Pt", "Pt", "Pt", "Pt", "Pt", "Pt"], "positions_angstrom": [[-7.992, 11.189, 5.5], [-4.795, 7.992, 5.5], [-7.992, 7.992, 5.5], [-1.598, 4.795, 5.5], [-4.795, 4.795, 5.5], [1.598, 1.599, 5.5], [-1.598, 1.599, 5.5], [-9.59, 9.59, 6.724], [-6.393, 6.394, 6.724], [-6.393, 9.59, 6.724], [-3.197, 3.197, 6.724], [-3.197, 6.394, 6.724], [0.0, 0.0, 6.724], [0.0, 3.197, 6.724], [-7.992, 11.189, 8.0], [-4.795, 7.992, 8.0], [-7.992, 7.992, 8.0], [-1.598, 4.795, 8.0], [-4.795, 4.795, 8.0], [1.599, 1.599, 8.0], [-1.598, 1.599, 8.0], [-9.59, 9.59, 9.302], [-6.393, 6.394, 9.302], [-6.393, 9.59, 9.302], [-3.196, 3.197, 9.302], [-3.196, 6.394, 9.302], [0.0, 0.0, 9.302], [0.0, 3.197, 9.302], [-7.992, 11.189, 10.603], [-4.795, 7.992, 10.603], [-7.992, 7.992, 10.603], [-1.598, 4.795, 10.603], [-4.795, 4.795, 10.603], [1.598, 1.598, 10.603], [-1.598, 1.598, 10.603], [-9.591, 9.592, 11.891], [-6.396, 6.393, 11.903], [-6.392, 9.59, 11.891], [-3.194, 3.2, 11.897], [-3.195, 6.394, 11.896], [-0.001, -0.003, 11.903], [0.0, 3.199, 11.896], [-7.991, 11.19, 13.205], [-4.789, 7.982, 13.214], [-7.991, 7.992, 13.204], [-1.593, 4.8, 13.207], [-4.8, 4.811, 13.212], [1.587, 1.604, 13.215], [-1.582, 1.594, 13.211], [-9.599, 9.604, 14.449], [-6.408, 6.4, 14.487], [-6.38, 9.582, 14.449], [-3.19, 3.204, 14.46], [-3.189, 6.398, 14.47], [-12.782, 9.576, 14.488], [0.004, 3.205, 14.468], [-7.932, 11.058, 15.734], [-4.805, 7.961, 15.757], [-8.12, 8.049, 15.732], [-1.637, 4.756, 15.742], [-4.78, 4.779, 15.741], [-11.22, 11.173, 15.76], [-1.609, 1.612, 15.736], [-5.635, 12.993, 17.509], [-6.177, 10.339, 17.508], [-7.616, 15.094, 17.901], [-8.278, 12.537, 17.451], [-12.815, 13.837, 17.438], [-10.227, 14.491, 17.83], [-14.925, 15.948, 17.446], [-12.287, 16.474, 17.564], [-16.868, 17.95, 17.901], [-14.271, 18.535, 17.836], [-16.224, 20.482, 17.443], [-7.658, 10.914, 19.938], [-5.056, 11.51, 19.929], [-9.659, 12.942, 20.116], [-7.044, 13.49, 20.055], [-11.768, 15.012, 20.052], [-9.139, 15.605, 20.126], [-13.745, 16.99, 20.053], [-11.152, 17.604, 19.921], [-15.817, 19.1, 20.117], [-16.35, 16.422, 20.126], [-18.465, 18.519, 20.058], [-6.56, 12.024, 22.375], [-7.141, 9.408, 22.375], [-8.594, 14.058, 22.375], [-9.175, 11.442, 22.375], [-10.628, 16.092, 22.375], [-11.209, 13.476, 22.375], [-12.662, 18.126, 22.375], [-13.244, 15.511, 22.375], [-14.697, 20.161, 22.375], [-15.278, 17.545, 22.375], [-17.312, 19.579, 22.375], [-5.494, 13.089, 24.642], [-6.075, 10.474, 24.642], [-7.528, 15.123, 24.642], [-8.11, 12.508, 24.642], [-12.759, 13.961, 24.642], [-10.144, 14.542, 24.642], [-14.794, 15.995, 24.642], [-12.178, 16.576, 24.642], [-16.828, 18.029, 24.642], [-14.212, 18.611, 24.642], [-16.247, 20.645, 24.642]]}, "structure_relaxed_by_DFT": {"cell_angstrom": [[3.197, 3.197, 0.0], [-12.787, 9.59, 0.0], [0.0, 0.0, 30.142]], "elements": ["Si", "Si", "Si", "Si", "Si", "Si", "Si", "Mo", "Mo", "Mo", "Mo", "Mo", "Mo", "Mo", "Si", "Si", "Si", "Si", "Si", "Si", "Si", "Si", "Si", "Si", "Si", "Si", "Si", "Si", "Mo", "Mo", "Mo", "Mo", "Mo", "Mo", "Mo", "Si", "Si", "Si", "Si", "Si", "Si", "Si", "Si", "Si", "Si", "Si", "Si", "Si", "Si", "Mo", "Mo", "Mo", "Mo", "Mo", "Mo", "Mo", "Si", "Si", "Si", "Si", "Si", "Si", "Si", "Pt", "Pt", "Pt", "Pt", "Pt", "Pt", "Pt", "Pt", "Pt", "Pt", "Pt", "Pt", "Pt", "Pt", "Pt", "Pt", "Pt", "Pt", "Pt", "Pt", "Pt", "Pt", "Pt", "Pt", "Pt", "Pt", "Pt", "Pt", "Pt", "Pt", "Pt", "Pt", "Pt", "Pt", "Pt", "Pt", "Pt", "Pt", "Pt", "Pt", "Pt", "Pt", "Pt", "Pt"], "positions_angstrom": [[-7.992, 11.189, 5.5], [-4.795, 7.992, 5.5], [-7.992, 7.992, 5.5], [-1.598, 4.795, 5.5], [-4.795, 4.795, 5.5], [1.598, 1.599, 5.5], [-1.598, 1.599, 5.5], [-9.59, 9.59, 6.724], [-6.393, 6.394, 6.724], [-6.393, 9.59, 6.724], [-3.197, 3.197, 6.724], [-3.197, 6.394, 6.724], [0.0, 0.0, 6.724], [0.0, 3.197, 6.724], [-7.992, 11.189, 8.0], [-4.795, 7.992, 8.0], [-7.992, 7.992, 8.0], [-1.598, 4.795, 8.0], [-4.795, 4.795, 8.0], [1.599, 1.599, 8.0], [-1.598, 1.599, 8.0], [-9.59, 9.59, 9.302], [-6.393, 6.394, 9.302], [-6.393, 9.59, 9.302], [-3.196, 3.197, 9.302], [-3.196, 6.394, 9.302], [0.0, 0.0, 9.302], [0.0, 3.197, 9.302], [-7.992, 11.189, 10.603], [-4.795, 7.992, 10.603], [-7.992, 7.992, 10.603], [-1.598, 4.795, 10.603], [-4.795, 4.795, 10.603], [1.598, 1.598, 10.603], [-1.598, 1.598, 10.603], [-9.588, 9.588, 11.893], [-6.396, 6.394, 11.909], [-6.395, 9.592, 11.893], [-3.195, 3.198, 11.898], [-3.193, 6.392, 11.905], [0.001, -0.003, 11.909], [-0.001, 3.2, 11.905], [-7.998, 11.196, 13.214], [-4.788, 7.978, 13.223], [-7.983, 7.984, 13.214], [-1.593, 4.799, 13.22], [-4.807, 4.816, 13.228], [1.586, 1.604, 13.223], [-1.577, 1.586, 13.228], [-9.592, 9.598, 14.462], [-6.403, 6.4, 14.521], [-6.384, 9.586, 14.462], [-3.189, 3.203, 14.473], [-3.192, 6.402, 14.505], [-12.779, 9.58, 14.522], [0.01, 3.2, 14.504], [-7.933, 11.058, 15.74], [-4.839, 7.985, 15.756], [-8.121, 8.049, 15.74], [-1.627, 4.764, 15.738], [-4.765, 4.748, 15.756], [-11.193, 11.141, 15.756], [-1.645, 1.627, 15.756], [-5.686, 12.957, 17.485], [-6.217, 10.29, 17.486], [-7.661, 15.045, 17.911], [-8.335, 12.496, 17.475], [-12.864, 13.783, 17.457], [-10.272, 14.445, 17.845], [-14.98, 15.9, 17.458], [-12.342, 16.421, 17.492], [-16.916, 17.907, 17.911], [-14.318, 18.491, 17.847], [-16.267, 20.427, 17.469], [-7.68, 10.893, 19.9], [-5.078, 11.488, 19.897], [-9.673, 12.925, 20.091], [-7.058, 13.46, 20.037], [-11.799, 15.0, 20.019], [-9.164, 15.595, 20.1], [-13.758, 16.959, 20.018], [-11.175, 17.582, 19.876], [-15.834, 19.086, 20.092], [-16.36, 16.399, 20.099], [-18.496, 18.504, 20.038], [-6.542, 12.045, 22.316], [-7.123, 9.429, 22.316], [-8.576, 14.079, 22.316], [-9.157, 11.464, 22.316], [-10.61, 16.113, 22.316], [-11.191, 13.498, 22.316], [-12.644, 18.148, 22.316], [-13.226, 15.532, 22.316], [-14.679, 20.182, 22.316], [-15.26, 17.566, 22.316], [-17.294, 19.601, 22.316], [-5.476, 13.11, 24.582], [-6.057, 10.495, 24.582], [-7.51, 15.145, 24.582], [-8.091, 12.529, 24.582], [-12.741, 13.982, 24.582], [-10.126, 14.564, 24.582], [-14.775, 16.016, 24.582], [-12.16, 16.598, 24.582], [-16.81, 18.051, 24.582], [-14.194, 18.632, 24.582], [-16.228, 20.666, 24.582]]}, "work_of_adhesion_is_capped": "The calculated work to part is larger than the metal's own work of cohesion, so the work of adhesion is the latter. The work to part is the interface's, and a margin of under about 0.1 J/m² doesn't settle which would break first.", "notes_on_the_results": {"warnings": ["By PET-MAD's energies of known phases, these two would react, by 0.48 eV an atom. This is their contact before any new phase has grown."]}, "run_times": ["search of a film's placings with PET-MAD (107 atoms): 87 s on 16 vCPUs (AMD EPYC).", "r²SCAN+rVV10 relaxation of a slab, 5 runs (44 to 107 atoms): 39 to 436 s each on 16 vCPUs (AMD EPYC, Intel Xeon)."]}